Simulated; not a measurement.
{"formula": "CaV4O4(PO4)4", "space_group": "P-1", "property": "magnetic ground state among collinear orders", "method": {"name": "r²SCAN+U (U = 1 eV on V)", "program": "dft", "known_error": "On oxides and halides with a U in our tests, it told rightly whether a magnet has a net moment or is an antiferromagnet in 158 of 184, missed measured ordered moments by 0.3 μB on average, and gave an order to 10 of 11 that really have none. Its competing phases and elements may have used any of our builds. Put on one zero, their energies agreed within 0.13 meV per atom in nine of ten, but about one magnetic run in fifty ended in another state."}, "notes": ["The moments are spins alone, and a site's is that within a sphere whose radius is about 0.4 of its atom's shortest bond.", "A label such as V1 counts that element's sites, in the structure's order.", "A U can give moments to a compound with one d electron that really has none, as it does the metal SrVO₃, and VO₂, whose ions really pair."], "caution": "Some of these results are doubtful; see the notes after them.", "structure": {"cell": {"a": 5.214, "b": 7.226, "c": 10.21, "alpha": 70.95, "beta": 76.1, "gamma": 69.73}, "sites": [["Ca", "1a", 0, 0, 0], ["V", "1b", 0, 0, 0.5], ["V", "1e", 0.5, 0.5, 0], ["V", "2i", 0.0746, 0.7043, 0.2836], ["P", "2i", 0.2963, 0.5777, 0.7097], ["P", "2i", 0.4239, 0.0364, 0.2193], ["O", "2i", 0.0062, 0.1946, 0.5736], ["O", "2i", 0.0951, 0.4948, 0.6732], ["O", "2i", 0.2233, 0.6487, 0.0965], ["O", "2i", 0.2211, 0.8073, 0.6377], ["O", "2i", 0.2476, 0.9404, 0.1753], ["O", "2i", 0.2603, 0.5446, 0.8692], ["O", "2i", 0.272, 0.0939, 0.7965], ["O", "2i", 0.3191, 0.0383, 0.3732], ["O", "2i", 0.4009, 0.2507, 0.1202], ["O", "2i", 0.4087, 0.5233, 0.3483]], "relaxed_in": "r²SCAN+U (U = 1 eV on V)", "starting_structure": "a calculated one from the Alexandria database"}, "values": {"magnetic_order": "ferromagnetic", "kind_of_order_is_decided_in_this_method": false, "net_moment_μB_per_formula_unit": 2.0, "magnetisation_T": 0.069, "site_moments_μB": {"V1": 0.26, "V2": 0.04, "V3": 0.7, "O1": -0.11}, "list_of_orders": [{"order": "parallel spins", "energy_meV_per_magnetic_atom": 0}, {"order": "spins opposed in none of the V3–V3 pairs at 4.50 Å, none of the V1–V1 pairs at 5.21 Å and all of the V3–V3 pairs at 6.01 Å", "energy_meV_per_magnetic_atom": 0.1}, {"order": "spins opposed in none of the V3–V3 pairs at 4.50 Å, all of the V1–V1 pairs at 5.21 Å and all of the V3–V3 pairs at 6.01 Å", "energy_meV_per_magnetic_atom": 2.1}]}, "ground_state": {"method": "r²SCAN+U", "program": "dft", "energy_above_hull_meV_per_atom": 81}, "notes_on_the_results": {"notes": ["By their coarse meshes of k-points, the list's energies can be several meV off.", "The magnetic order is undecided, since the lowest states are too close to rank with confidence. The values are for one of them. The pairs that O bridges at over 140° are V–O–V at 3.42 Å (149°).", "This is the lowest state found from 18 collinear starts. The list's distances and energies, per magnetic atom, are from rougher runs with fewer k-points, on the structure relaxed from parallel spins. The list leaves out further states, from +2.2 up. The atoms that count as magnetic here are half of the V.", "The electrons with a U may settle in several states, and this is the lowest that a search found in this cell."]}}